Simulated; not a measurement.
{"formula": "Zn2VWO6", "space_group": "P2_1/c", "property": "magnetic ground state among collinear orders", "method": {"name": "r²SCAN+U (U = 1 eV on V and 3 eV on W)", "program": "dft", "known_error": "On oxides and halides with a U in our tests, it told rightly whether a magnet has a net moment or is an antiferromagnet in 158 of 184, missed measured ordered moments by 0.3 μB on average, and gave an order to 10 of 11 that really have none. Its competing phases and elements may have used any of our builds. Put on one zero, their energies agreed within 0.13 meV per atom in nine of ten, but about one magnetic run in fifty ended in another state."}, "notes": ["The moments are spins alone, and a site's is that within a sphere whose radius is about 0.4 of its atom's shortest bond. That holds only a third to three quarters of a 4d or 5d ion's spin.", "The values with spin–orbit coupling rest on a further run, with no atom moved and the spins started along c. All the others leave it out.", "The gap in r²SCAN+U may be too narrow, but a U on Mo or W can also open a gap in a crystal that is really a metal.", "The magnetic orders were compared without spin–orbit coupling, which is strong on W, and can change which is lowest."], "caution": "Some of these results are doubtful; see the notes after them.", "values": {"magnetic_order": "antiferromagnetic", "kind_of_order_is_decided_in_this_method": true, "net_moment_μB_per_formula_unit": 0.0, "site_moments_μB": {"V": [1.54, -1.54], "W": [0.44, -0.44]}, "with_spin_orbit": {"sizes_of_spin_moments_μB": {"V": 1.54, "W": 0.42}}, "without_it_on_the_same_k_points": {"sizes_of_spin_moments_μB": {"V": 1.54, "W": 0.44}}, "list_of_orders": [{"order": "the ground state's order (spins opposed in none of the V–W pairs at 3.67 Å, all at 3.84 Å and none of the V–V pairs at 5.19 Å)", "energy_meV_per_magnetic_atom": -11.0}, {"order": "spins opposed in none of the V–W pairs at 3.67 Å, half at 3.84 Å and none of the V–V pairs at 5.19 Å", "energy_meV_per_magnetic_atom": -5.0}, {"order": "parallel spins", "energy_meV_per_magnetic_atom": 0}, {"order": "V opposed to W (spins opposed in all of the V–W pairs at 3.67 Å, all at 3.84 Å and none of the V–V pairs at 5.19 Å)", "energy_meV_per_magnetic_atom": 17.3}]}, "structure": {"cell": {"a": 5.198, "b": 5.182, "c": 9.258, "beta": 124.14}, "sites": [["Zn", "4e", 0.2594, 0.0274, 0.7469], ["V", "2a", 0, 0, 0], ["W", "2d", 0.5, 0, 0.5], ["O", "4e", 0.1049, 0.1783, 0.4342], ["O", "4e", 0.2738, 0.6853, 0.4353], ["O", "4e", 0.3669, 0.0848, 0.252]], "relaxed_in": "r²SCAN+U (U = 1 eV on V and 3 eV on W)", "starting_structure": "a calculated one from the Alexandria database"}, "ground_state": {"method": "r²SCAN+U", "program": "dft", "energy_above_hull_meV_per_atom": 90}, "notes_on_the_results": {"notes": ["By their coarse meshes of k-points, the list's energies can be several meV off.", "The lowest calculated mixture of competing phases rests on the fitted energy of W, with which that metal's compounds are usually off by 0.1 eV for each of its atoms, and seldom by over 0.3. Alloys and other metal-rich compounds of W are left out in r²SCAN+U, and one of them might lower the mixture.", "Spins are parallel out to 3.67 Å, and opposed in all of the V–W pairs at 3.83 Å and in none of the V–V pairs at 5.18 Å. The spins form alternating (001) layers, 3.8 Å apart.", "This is the lowest state found from 15 collinear starts. The list's distances and energies, per V or W atom, are from rougher runs with fewer k-points, on the structure relaxed from parallel spins. With the two compared states relaxed and with the full k-points, this state lies 13.1 meV per V or W atom below parallel spins. The list leaves out further states, from +2.1 up.", "The electrons with a U may settle in several states, and this is the lowest that a search found in this cell."]}}